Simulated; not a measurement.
{"subject": "Diffusion of Ag along the (20-21)[1-210] symmetric tilt boundary of Ru (hcp)", "series": ["Solutes and the host's own atoms diffusing along the (20-21)[1-210] symmetric tilt boundary of Ru (hcp), in which the moving element changes", "Diffusion of Ag along grain boundaries of Ru (hcp), in which the boundary changes", "Diffusion of Ag along the (20-21)[1-210] symmetric tilt boundary of metals, in which the host changes"], "method": "Plane-wave PAW r²SCAN, at a cutoff of 450 eV, with no spin–orbit coupling, zero-point energy, tunnelling or entropy. The periodic cell has 132 sites and one defect, 8.1 Å from its images. Its size is fixed, as are the atoms at its second boundary, 12.5 Å away. The perfect crystal's cell has 96 sites, and meshes that are about as dense. A learned potential proposed the defect's forms and the hops between them, some of several atoms at once, within about 4.5 Å of the boundary. An optimiser of ours then relaxed on r²SCAN's forces the forms that might be lowest, and the forms and saddles of the lowest routes, aiming at 0.03 eV/Å, on 5 k-points and with a Gaussian smearing of 0.25 eV. Those runs had no spin. It passed by those of the host's hops that the potential, corrected by the case's DFT results, put about 0.3 eV or more under their route's top. Hops in which atoms pass from site to site in a ring round the cell were left out. Each relaxed hop was traced from end to end, in steps that move no atom by more than about 1 Å, so a short one may have no points but its ends and its top. No frequencies were calculated. Each energy is a single point on 33 k-points, with a search for lower electronic states, extrapolated from a smearing of 0.15 eV. There the program solves a few k-points and interpolates to the rest, and the search's trials take a coarser mesh. The other methods are such single points on r²SCAN's deciding structures, on 33 k-points, scaled to their own volume of Ru: PBEsol (360 eV, lengths × 0.9954) and RPBE (360 eV, lengths × 1.0116). Lengths, charges and moments are r²SCAN's. A route is a chain of hops that carries Ag on without end, at least partly along the named direction, and its migration barrier is its highest point over that defect's lowest form. A guest and its vacancy or extra atom travel together, within about half the cell's width, so routes on which they part are left out. Each activation energy counts from the lowest state in its own cell, so where the boundary binds the mover it can have a higher one than the crystal and still carry more. An activation energy adds the cost of forming that defect from the lowest state of Ag in the same cell, with the host's atoms taken from or given to the perfect crystal.", "known_errors": "In random cases without a gap, a second search, twice as hard and on another potential, changed the easiest direction's value by 0.03 eV on average (2% of the mean value), and by over 0.1 eV in 4 of 32, and the other direction's by 0.02 eV on average (1% of the mean value), and by over 0.1 eV in 3 of 32. In tests, mostly of metals' grain boundaries, a new search in a cell of about twice the area changed the easiest direction's value by 0.15 eV on average (8% of the mean value), and by over 0.1 eV in 7 of 12, and the other direction's by 0.13 eV on average (6% of the mean value), and by over 0.1 eV in 3 of 11. One ordered boundary or interface at 0 K isn't a real one, which is more disordered and has many routes.", "lab_check": "This sort missed its lab check, of activation energies in metals. Differences between guests in one metal were off by 0.41 eV, or 148% of their measured size. Differences between metals' self-diffusion were off by 0.50 eV, or 54% of their measured size. Most guests' measurements are of the triple product, which includes segregation, and were compared with the route's top over the guest in the perfect crystal. The median of three of our higher-energy boundaries stood for a polycrystal. Each was taken in its easiest direction, though a real polycrystal needs the harder ones too.", "clean_boundary": {"method": "r²SCAN", "crystal": "hcp", "disorientation_deg": 30.73, "energy_J_m2": 1.03, "excess_volume_A": 0.12, "work_of_separation_J_m2": 5.5, "roomiest_hole_radius_A": 2.03, "roomiest_hole_radius_in_the_bulk_A": 1.89, "repeat_in_coincidence_cells": 1, "found_by": "A search of 1,447 trials on interatomic potentials, ranked by the learned PET-MAD, varied the grains' slide, the boundary's number of atoms and its repeat, at the crystal's composition. r²SCAN relaxed the lowest candidates, and this is the lowest of those that ended soundly, or the simplest that ties with it."}, "in_the_perfect_crystal": [{"defect": "Ag on a site", "searched": {"PET-MAD": {"starts": 5, "forms": 1}, "r²SCAN": {"forms": 1}}, "forms": [{"form": "A", "Ag": {"neighbours_A": {"Ru": [2.69, 2.7, 2.7, 2.7, 2.7, 2.7, 2.74, 2.74, 2.74, 2.74, 2.74, 2.74]}, "next_atom_beyond_those_A": 3.77, "Voronoi_volume_A3": 14.2, "from_the_nearest_Ru_site_A": 0.0, "Bader_charge_e": -0.12}, "over_the_lowest_form_eV": {"r²SCAN": 0.0}}], "lowest_form_over_the_lowest_state_of_Ag_here_eV": {"r²SCAN": 0.0, "PBEsol": 0.0, "RPBE": 0.0}}, {"defect": "Ag in place of Ru, with one Ru vacancy", "searched": {"PET-MAD": {"starts": 40, "forms": 11, "paths": 35}, "r²SCAN": {"forms": 4, "paths": 3, "further_tops_looked_at": 1}}, "forms": [{"form": "A", "Ag": {"neighbours_A": {"Ru": [2.65, 2.66, 2.69, 2.69, 2.72, 2.74, 2.74, 2.76, 2.77, 2.78, 2.78]}, "next_atom_beyond_those_A": 3.7, "Voronoi_volume_A3": 15.6, "from_the_nearest_Ru_site_A": 0.11, "Bader_charge_e": -0.11}, "emptiest_Ru_site_before_it_was_emptied": {"neighbours_A": {"Ru": [2.64, 2.64, 2.64, 2.64, 2.64, 2.64, 2.7, 2.7, 2.7, 2.7, 2.7, 2.7]}, "next_atom_beyond_those_A": 3.78, "Voronoi_volume_A3": 13.5}, "nearest_atom_to_that_site_now_A": 2.54, "Ag_to_that_A": 2.54, "over_the_lowest_form_eV": {"r²SCAN": 0.0}}, {"form": "B", "Ag": {"neighbours_A": {"Ru": [2.67, 2.67, 2.69, 2.69, 2.7, 2.71, 2.73, 2.73, 2.77, 2.78, 2.86]}, "next_atom_beyond_those_A": 3.69, "Voronoi_volume_A3": 15.5, "from_the_nearest_Ru_site_A": 0.09, "Bader_charge_e": -0.12}, "emptiest_Ru_site_before_it_was_emptied": {"neighbours_A": {"Ru": [2.64, 2.64, 2.64, 2.64, 2.64, 2.64, 2.7, 2.7, 2.7, 2.7, 2.7, 2.7]}, "next_atom_beyond_those_A": 3.78, "Voronoi_volume_A3": 13.5}, "nearest_atom_to_that_site_now_A": 2.61, "Ag_to_that_A": 2.61, "over_the_lowest_form_eV": {"r²SCAN": 0.02}}, {"form": "C", "Ag": {"neighbours_A": {"Ru": [2.69, 2.69, 2.7, 2.7, 2.7, 2.7, 2.74, 2.74, 2.74, 2.74, 2.75, 2.75]}, "next_atom_beyond_those_A": 3.77, "Voronoi_volume_A3": 14.2, "from_the_nearest_Ru_site_A": 0.0, "Bader_charge_e": -0.11}, "emptiest_Ru_site_before_it_was_emptied": {"neighbours_A": {"Ru": [2.64, 2.64, 2.64, 2.64, 2.64, 2.64, 2.7, 2.7, 2.7, 2.7, 2.7, 2.7]}, "next_atom_beyond_those_A": 3.78, "Voronoi_volume_A3": 13.5}, "nearest_atom_to_that_site_now_A": 2.61, "Ag_to_that_A": 4.68, "over_the_lowest_form_eV": {"r²SCAN": 0.35}}], "lowest_form_over_the_lowest_state_of_Ag_here_eV": {"r²SCAN": 2.43, "PBEsol": 2.66, "RPBE": 2.27}, "main_hops": [{"hop": 1, "between_forms": ["B", "B"], "atoms_that_move_A": [["Ag", 2.52]], "Ag_at_the_top": {"neighbours_A": {"Ru": [2.46, 2.51, 2.51, 2.6, 2.87, 2.87, 2.88, 2.88]}, "next_atom_beyond_those_A": 3.48, "Voronoi_volume_A3": 17.5, "Bader_charge_e": -0.04}, "top_over_its_two_ends_eV": {"r²SCAN": [1.4, 1.4]}, "top_over_the_lowest_form_eV": {"r²SCAN": 1.42}}, {"hop": 2, "between_forms": ["B", "B"], "atoms_that_move_A": [["Ru", 2.76]], "Ru_at_the_top": {"neighbours_A": {"Ru": [2.35, 2.47, 2.47, 2.79, 2.8, 2.8, 2.8], "Ag": [2.6]}, "next_atom_beyond_those_A": 3.45, "Voronoi_volume_A3": 16.8, "Bader_charge_e": 0.1}, "top_over_its_two_ends_eV": {"r²SCAN": [2.23, 2.23]}, "top_over_the_lowest_form_eV": {"r²SCAN": 2.25}}, {"hop": 3, "between_forms": ["B", "C"], "atoms_that_move_A": [["Ru", 2.63]], "Ru_at_the_top": {"neighbours_A": {"Ru": [2.4, 2.44, 2.44, 2.54, 2.8, 2.8, 2.83, 2.83]}, "next_atom_beyond_those_A": 3.46, "Voronoi_volume_A3": 16.8, "Bader_charge_e": 0.08}, "top_over_its_two_ends_eV": {"r²SCAN": [2.34, 2.01]}, "top_over_the_lowest_form_eV": {"r²SCAN": 2.36}}], "lowest_route_in_any_direction": {"hops_in_a_repeat": 5, "repeat_A": 2.7, "highest_hop": 3, "migration_barrier_eV": {"r²SCAN": 2.36, "PBEsol": 2.45, "RPBE": 2.17}}}, {"defect": "Ag as an interstitial, or on a site beside an interstitial Ru atom", "not_calculated": "The learned potential put this defect's forms, and any routes that it found, over 1 eV above another's."}], "at_the_boundary": [{"defect": "Ag on a site", "searched": {"PET-MAD": {"starts": 25, "forms": 9}, "r²SCAN": {"forms": 1}}, "forms": [{"form": "A", "Ag": {"height_A": 0.0, "neighbours_A": {"Ru": [2.71, 2.72, 2.74, 2.74, 2.77, 2.77, 2.82, 2.82, 2.84, 2.84, 2.84, 2.84]}, "next_atom_beyond_those_A": 3.8, "Voronoi_volume_A3": 15.5, "from_the_nearest_Ru_site_A": 0.06, "Bader_charge_e": -0.09}, "over_the_lowest_form_eV": {"r²SCAN": 0.0}}], "lowest_form_over_the_lowest_state_of_Ag_here_eV": {"r²SCAN": 0.0, "PBEsol": 0.0, "RPBE": 0.0}}, {"defect": "Ag in place of Ru, with one Ru vacancy", "searched": {"PET-MAD": {"starts": 198, "forms": 176, "paths": 343}, "r²SCAN": {"forms": 20, "paths": 15, "further_tops_looked_at": 9}}, "forms": [{"form": "A", "Ag": {"height_A": 0.0, "neighbours_A": {"Ru": [2.67, 2.85, 2.86, 2.86, 2.86, 2.97, 2.97, 2.97, 2.97]}, "next_atom_beyond_those_A": 3.32, "Voronoi_volume_A3": 18.9, "from_the_nearest_Ru_site_A": 1.18, "Bader_charge_e": 0.01}, "emptiest_Ru_site_before_it_was_emptied": {"height_A": 1.18, "neighbours_A": {"Ru": [2.35, 2.59, 2.59, 2.62, 2.62, 2.66, 2.66, 2.7, 2.7, 2.73]}, "next_atom_beyond_those_A": 3.58, "Voronoi_volume_A3": 13.9}, "nearest_atom_to_that_site_now_A": 1.19, "Ag_to_that_A": 1.19, "over_the_lowest_form_eV": {"r²SCAN": 0.0}}, {"form": "B", "Ag": {"height_A": 2.19, "neighbours_A": {"Ru": [2.68, 2.68, 2.68, 2.68, 2.74, 2.74, 2.75, 2.76, 2.77, 2.77, 2.83]}, "next_atom_beyond_those_A": 3.72, "Voronoi_volume_A3": 15.6, "from_the_nearest_Ru_site_A": 0.07, "Bader_charge_e": -0.12}, "emptiest_Ru_site_before_it_was_emptied": {"height_A": 1.33, "neighbours_A": {"Ru": [2.62, 2.62, 2.63, 2.64, 2.65, 2.65, 2.66, 2.66, 2.66, 2.7, 2.7]}, "next_atom_beyond_those_A": 3.62, "Voronoi_volume_A3": 13.9}, "nearest_atom_to_that_site_now_A": 2.57, "Ag_to_that_A": 2.57, "over_the_lowest_form_eV": {"r²SCAN": 1.4}}, {"form": "C", "Ag": {"height_A": 1.3, "neighbours_A": {"Ru": [2.66, 2.68, 2.69, 2.7, 2.7, 2.71, 2.74, 2.74, 2.76, 2.76]}, "next_atom_beyond_those_A": 3.59, "Voronoi_volume_A3": 16.0, "from_the_nearest_Ru_site_A": 0.07, "Bader_charge_e": -0.12}, "emptiest_Ru_site_before_it_was_emptied": {"height_A": 2.2, "neighbours_A": {"Ru": [2.63, 2.63, 2.64, 2.64, 2.64, 2.66, 2.66, 2.7, 2.7, 2.72, 2.72, 2.75]}, "next_atom_beyond_those_A": 3.77, "Voronoi_volume_A3": 13.5}, "nearest_atom_to_that_site_now_A": 2.54, "Ag_to_that_A": 2.59, "over_the_lowest_form_eV": {"r²SCAN": 1.44}}, {"form": "D", "Ag": {"height_A": 1.17, "neighbours_A": {"Ru": [2.46, 2.65, 2.65, 2.66, 2.66, 2.67, 2.69, 2.73, 2.77, 2.78]}, "next_atom_beyond_those_A": 3.58, "Voronoi_volume_A3": 14.7, "from_the_nearest_Ru_site_A": 0.04, "Bader_charge_e": -0.16}, "emptiest_Ru_site_before_it_was_emptied": {"height_A": 1.18, "neighbours_A": {"Ru": [2.35, 2.59, 2.59, 2.62, 2.62, 2.66, 2.66, 2.7, 2.7, 2.73]}, "next_atom_beyond_those_A": 3.58, "Voronoi_volume_A3": 13.9}, "nearest_atom_to_that_site_now_A": 2.14, "Ag_to_that_A": 3.58, "over_the_lowest_form_eV": {"r²SCAN": 1.45}}, {"form": "E", "Ag": {"height_A": 1.26, "neighbours_A": {"Ru": [2.64, 2.68, 2.68, 2.7, 2.71, 2.72, 2.72, 2.74, 2.75, 2.77, 2.77]}, "next_atom_beyond_those_A": 3.51, "Voronoi_volume_A3": 14.9, "from_the_nearest_Ru_site_A": 0.08, "Bader_charge_e": -0.12}, "emptiest_Ru_site_before_it_was_emptied": {"height_A": 2.2, "neighbours_A": {"Ru": [2.63, 2.63, 2.64, 2.64, 2.64, 2.66, 2.66, 2.7, 2.7, 2.72, 2.72, 2.75]}, "next_atom_beyond_those_A": 3.77, "Voronoi_volume_A3": 13.5}, "nearest_atom_to_that_site_now_A": 2.55, "Ag_to_that_A": 3.82, "over_the_lowest_form_eV": {"r²SCAN": 1.63}}, {"form": "F", "Ag": {"height_A": 1.24, "neighbours_A": {"Ru": [2.64, 2.67, 2.69, 2.71, 2.72, 2.76, 2.77, 2.78, 2.8, 2.81, 2.83]}, "next_atom_beyond_those_A": 3.37, "Voronoi_volume_A3": 15.2, "from_the_nearest_Ru_site_A": 0.14, "Bader_charge_e": -0.08}, "emptiest_Ru_site_before_it_was_emptied": {"height_A": 2.37, "neighbours_A": {"Ru": [2.59, 2.59, 2.63, 2.63, 2.67, 2.67, 2.7, 2.7, 2.73, 2.73, 2.79, 2.79]}, "next_atom_beyond_those_A": 3.72, "Voronoi_volume_A3": 13.7}, "nearest_atom_to_that_site_now_A": 2.27, "Ag_to_that_A": 4.95, "over_the_lowest_form_eV": {"r²SCAN": 1.94}}], "lowest_form_over_the_lowest_state_of_Ag_here_eV": {"r²SCAN": 1.24, "PBEsol": 1.38, "RPBE": 1.09}, "main_hops": [{"hop": 1, "between_forms": ["A", "D"], "atoms_that_move_A": [["Ru", 2.72], ["Ag", 1.17]], "Ag_at_the_top": {"height_A": 1.13, "neighbours_A": {"Ru": [2.47, 2.61, 2.63, 2.66, 2.67, 2.71, 2.71, 2.76, 2.78, 2.86]}, "next_atom_beyond_those_A": 3.42, "Voronoi_volume_A3": 15.0, "Bader_charge_e": -0.12}, "top_over_its_two_ends_eV": {"r²SCAN": [2.33, 0.88]}, "top_over_the_lowest_form_eV": {"r²SCAN": 2.33}}, {"hop": 2, "between_forms": ["B", "C"], "atoms_that_move_A": [["Ag", 2.53]], "Ag_at_the_top": {"height_A": 1.79, "neighbours_A": {"Ru": [2.5, 2.5, 2.52, 2.52]}, "next_atom_beyond_those_A": 2.99, "Voronoi_volume_A3": 18.0, "Bader_charge_e": -0.04}, "top_over_its_two_ends_eV": {"r²SCAN": [1.51, 1.47]}, "top_over_the_lowest_form_eV": {"r²SCAN": 2.91}}, {"hop": 3, "between_forms": ["C", "F"], "atoms_that_move_A": [["Ru", 2.5]], "Ru_at_the_top": {"height_A": 2.13, "neighbours_A": {"Ru": [2.46, 2.51, 2.51, 2.55, 2.73, 2.96, 2.97, 3.06]}, "next_atom_beyond_those_A": 3.12, "Voronoi_volume_A3": 17.2, "Bader_charge_e": 0.04}, "top_over_its_two_ends_eV": {"r²SCAN": [1.99, 1.49]}, "top_over_the_lowest_form_eV": {"r²SCAN": 3.43}}, {"hop": 4, "between_forms": ["one that isn't listed", "one that isn't listed"], "atoms_that_move_A": [["Ru", 2.59]], "Ru_at_the_top": {"height_A": 0.64, "neighbours_A": {"Ru": [2.37, 2.38, 2.49, 2.68, 2.74, 2.91, 3.07], "Ag": [2.89]}, "next_atom_beyond_those_A": 3.39, "Voronoi_volume_A3": 17.1, "Bader_charge_e": 0.05}, "top_over_the_lowest_form_eV": {"r²SCAN": 3.43}}, {"hop": 5, "between_forms": ["E", "F"], "atoms_that_move_A": [["Ru", 2.59]], "Ru_at_the_top": {"height_A": 2.13, "neighbours_A": {"Ru": [2.46, 2.5, 2.53, 2.55, 2.67, 2.84, 2.94, 3.06]}, "next_atom_beyond_those_A": 3.13, "Voronoi_volume_A3": 16.9, "Bader_charge_e": 0.04}, "top_over_its_two_ends_eV": {"r²SCAN": [1.85, 1.54]}, "top_over_the_lowest_form_eV": {"r²SCAN": 3.48}}, {"hop": 6, "between_forms": ["one that isn't listed", "E"], "atoms_that_move_A": [["Ru", 2.54]], "Ru_at_the_top": {"height_A": 1.21, "neighbours_A": {"Ru": [2.43, 2.48, 2.5, 2.55, 2.68, 2.82, 2.89], "Ag": [2.95]}, "next_atom_beyond_those_A": 3.33, "Voronoi_volume_A3": 16.8, "Bader_charge_e": 0.08}, "top_over_the_lowest_form_eV": {"r²SCAN": 3.49}}], "lowest_route_along_[1-210]": {"hops_in_a_repeat": 5, "repeat_A": {"[1-210]": 2.7, "[10-1-4]": 0.0}, "highest_hop": 1, "migration_barrier_eV": {"r²SCAN": 2.33, "PBEsol": 2.32, "RPBE": 2.23}}, "lowest_route_along_[10-1-4]": {"hops_in_a_repeat": 19, "repeat_A": {"[1-210]": 1.35, "[10-1-4]": 8.84}, "highest_hop": 6, "migration_barrier_eV": {"r²SCAN": 3.49, "PBEsol": 3.59, "RPBE": 3.32}}}, {"defect": "Ag as an interstitial, or on a site beside an interstitial Ru atom", "not_calculated": "The learned potential put this defect's forms, and any routes that it found, over 1 eV above another's."}], "result": {"in the perfect crystal": {"carried_in_r²SCAN_by": "Ag in place of Ru, with one Ru vacancy", "activation_energy_eV": {"r²SCAN": 4.79, "PBEsol": 5.11, "RPBE": 4.45}}, "along [1-210]": {"carried_in_r²SCAN_by": "Ag in place of Ru, with one Ru vacancy", "activation_energy_eV": {"r²SCAN": 3.57, "PBEsol": 3.69, "RPBE": 3.32}}, "along [10-1-4]": {"carried_in_r²SCAN_by": "Ag in place of Ru, with one Ru vacancy", "activation_energy_eV": {"r²SCAN": 4.73, "PBEsol": 4.97, "RPBE": 4.41}}, "easiest_top_over_the_lowest_state_in_the_perfect_crystal_eV": {"r²SCAN": 2.55, "PBEsol": 2.72, "RPBE": 2.37}, "easiest_direction_less_the_perfect_crystal_eV": {"r²SCAN": -1.23, "PBEsol": -1.42, "RPBE": -1.12}, "with_the_segregation_energy_counted": {"about": "That difference plus the segregation energy is the change in the activation energy of the flux of Ag, while it's dilute and in equilibrium with the perfect crystal. A strongly bound one soon fills its sites, and then gains less.", "easiest_direction_less_the_perfect_crystal_eV": {"r²SCAN": -2.24, "PBEsol": -2.38, "RPBE": -2.08}, "agreement": "The methods agree on the sign. In r²SCAN, PBEsol and RPBE that flux has a lower activation energy along the boundary. They span 0.30 eV, or 13% of the largest."}, "log10_rates": {"about": "The common logarithm of (kT/h) exp(−E/kT), per second, with that activation energy as E. The prefactor is assumed, and entropies and correlation are left out, so it may be off by a few powers of ten.", "at_100_C": {"easiest direction": {"r²SCAN": -35.3, "PBEsol": -36.9, "RPBE": -31.9, "spread": 5.0}, "perfect crystal": {"r²SCAN": -51.8, "PBEsol": -56.1, "RPBE": -47.2, "spread": 8.9}}, "at_400_C": {"easiest direction": {"r²SCAN": -13.6, "PBEsol": -14.5, "RPBE": -11.7, "spread": 2.8}, "perfect crystal": {"r²SCAN": -22.7, "PBEsol": -25.1, "RPBE": -20.2, "spread": 4.9}}}}, "structures": {"of": "Ag in place of Ru, with one Ru vacancy, at the boundary, relaxed in r²SCAN", "cell_A": [[8.1123, 0.0, 0.0], [-4.0562, 8.8405, 0.0], [0.0, 0.0, 25.0707]], "boundary_at_z_A": 12.54, "symbols": "Ru Ru Ru Ru Ru Ru Ru Ru Ru Ru Ru Ru Ru Ru Ru Ru Ru Ru Ru Ru Ru Ru Ru Ru Ru Ru Ru Ru Ru Ru Ru Ru Ru Ru Ru Ru Ru Ru Ru Ru Ru Ru Ru Ru Ru Ru Ru Ru Ru Ru Ru Ru Ru Ru Ru Ru Ru Ru Ru Ru Ru Ru Ru Ru Ru Ru Ru Ru Ru Ru Ru Ru Ru Ru Ru Ru Ru Ru Ru Ru Ru Ru Ru Ru Ru Ru Ru Ru Ru Ru Ru Ru Ru Ru Ru Ru Ru Ru Ru Ru Ru Ru Ru Ru Ru Ru Ru Ru Ru Ru Ru Ru Ru Ru Ru Ru Ru Ru Ru Ru Ru Ru Ru Ru Ru Ru Ru Ru Ru Ru Ag", "lowest_form_A": [[1.35, 8.22, 0.0], [1.35, 1.65, 0.0], [1.35, 4.11, 1.18], [0.0, 6.35, 1.33], [0.0, 6.35, 23.74], [1.35, 4.11, 23.9], [4.06, 8.22, 0.0], [4.06, 1.65, 0.0], [4.06, 4.11, 1.18], [2.7, 6.35, 1.33], [2.7, 6.35, 23.74], [4.06, 4.11, 23.9], [6.76, 8.22, 0.0], [6.76, 1.65, 0.0], [6.76, 4.11, 1.18], [5.41, 6.35, 1.33], [5.41, 6.35, 23.74], [6.76, 4.11, 23.9], [1.35, 0.0, 2.21], [0.0, 2.25, 2.37], [-0.0, 4.71, 3.4], [1.35, 6.99, 3.53], [-0.0, 0.61, 4.49], [1.36, 2.86, 4.67], [1.35, 5.35, 5.63], [0.0, 7.6, 5.82], [1.35, 1.23, 6.74], [0.0, 3.49, 6.93], [-0.0, 5.97, 7.9], [1.35, 8.22, 8.08], [-0.0, 1.85, 9.02], [1.34, 4.13, 9.18], [1.32, 6.59, 10.22], [-0.0, 8.84, 10.34], [1.32, 2.46, 11.2], [-0.0, 0.6, 12.54], [-0.0, 7.28, 12.54], [1.32, 2.46, 13.87], [-0.0, 8.84, 14.73], [1.32, 6.59, 14.85], [1.34, 4.13, 15.9], [-0.0, 1.85, 16.05], [1.35, 8.22, 16.99], [-0.0, 5.97, 17.17], [0.0, 3.49, 18.14], [1.35, 1.23, 18.33], [0.0, 7.6, 19.26], [1.35, 5.35, 19.44], [1.36, 2.86, 20.4], [-0.0, 0.61, 20.58], [1.35, 6.99, 21.54], [-0.0, 4.71, 21.68], [-0.0, 2.25, 22.7], [1.35, 0.0, 22.86], [4.05, 0.0, 2.21], [2.7, 2.25, 2.38], [2.7, 4.71, 3.4], [4.06, 6.99, 3.53], [2.7, 0.61, 4.49], [4.06, 2.86, 4.67], [4.05, 5.35, 5.63], [2.7, 7.61, 5.82], [4.05, 1.22, 6.75], [2.69, 3.5, 6.95], [2.7, 5.98, 7.89], [4.06, 8.22, 8.06], [2.7, 1.85, 9.02], [4.06, 4.12, 9.16], [4.05, 6.6, 10.16], [2.69, 8.83, 10.33], [4.05, 2.48, 11.2], [2.72, 4.72, 11.37], [2.68, 0.66, 12.54], [2.69, 7.19, 12.53], [2.72, 4.72, 13.7], [4.05, 2.48, 13.87], [2.69, 8.83, 14.74], [4.05, 6.61, 14.91], [4.06, 4.12, 15.91], [2.7, 1.85, 16.05], [4.06, 8.22, 17.01], [2.7, 5.98, 17.18], [2.69, 3.5, 18.12], [4.05, 1.22, 18.32], [2.7, 7.61, 19.26], [4.05, 5.35, 19.43], [4.06, 2.86, 20.4], [2.7, 0.61, 20.58], [4.06, 6.99, 21.54], [2.7, 4.71, 21.67], [2.7, 2.25, 22.69], [4.05, 0.0, 22.86], [6.76, 0.0, 2.21], [5.41, 2.25, 2.38], [5.41, 4.71, 3.4], [6.76, 6.99, 3.53], [5.4, 0.61, 4.49], [6.76, 2.86, 4.67], [6.76, 5.35, 5.63], [5.41, 7.61, 5.82], [6.76, 1.23, 6.74], [5.42, 3.5, 6.95], [5.41, 5.98, 7.89], [6.76, 8.22, 8.08], [5.41, 1.85, 9.02], [6.77, 4.13, 9.18], [6.79, 6.59, 10.22], [5.42, 8.83, 10.33], [6.78, 2.46, 11.2], [5.38, 4.72, 11.37], [5.42, 0.66, 12.54], [5.41, 7.19, 12.54], [5.38, 4.72, 13.7], [6.78, 2.46, 13.87], [5.42, 8.83, 14.74], [6.79, 6.59, 14.85], [6.77, 4.13, 15.89], [5.41, 1.85, 16.05], [6.76, 8.22, 16.99], [5.41, 5.98, 17.18], [5.42, 3.5, 18.12], [6.76, 1.22, 18.33], [5.41, 7.61, 19.26], [6.76, 5.35, 19.44], [6.76, 2.86, 20.4], [5.41, 0.61, 20.58], [6.76, 6.99, 21.54], [5.41, 4.71, 21.67], [5.41, 2.25, 22.69], [6.76, 0.0, 22.86], [-0.0, 4.62, 12.53]], "top_of_the_easiest_route_A": [[1.35, 8.22, 0.0], [1.35, 1.65, 0.0], [1.35, 4.11, 1.18], [0.0, 6.35, 1.33], [0.0, 6.35, 23.74], [1.35, 4.11, 23.9], [4.06, 8.22, 0.0], [4.06, 1.65, 0.0], [4.06, 4.11, 1.18], [2.7, 6.35, 1.33], [2.7, 6.35, 23.74], [4.06, 4.11, 23.9], [6.76, 8.22, 0.0], [6.76, 1.65, 0.0], [6.76, 4.11, 1.18], [5.41, 6.35, 1.33], [5.41, 6.35, 23.74], [6.76, 4.11, 23.9], [1.34, -0.0, 2.21], [-0.01, 2.24, 2.37], [-0.01, 4.7, 3.39], [1.34, 6.98, 3.52], [-0.02, 0.6, 4.49], [1.34, 2.85, 4.67], [1.32, 5.34, 5.63], [-0.02, 7.59, 5.82], [1.32, 1.21, 6.74], [-0.02, 3.48, 6.94], [-0.03, 5.95, 7.9], [1.32, 8.2, 8.07], [-0.04, 1.83, 9.02], [1.34, 4.1, 9.17], [1.34, 6.59, 10.21], [-0.03, 8.79, 10.34], [1.32, 2.42, 11.22], [0.01, 0.61, 12.54], [0.0, 7.22, 12.52], [1.42, 2.44, 13.86], [0.02, 8.86, 14.74], [1.44, 6.71, 14.98], [1.41, 4.13, 15.93], [0.04, 1.87, 16.04], [1.38, 8.28, 17.05], [0.04, 5.99, 17.18], [0.04, 3.51, 18.12], [1.38, 1.24, 18.33], [0.02, 7.62, 19.26], [1.38, 5.36, 19.45], [1.37, 2.87, 20.4], [0.02, 0.62, 20.58], [1.36, 7.0, 21.55], [0.01, 4.72, 21.67], [0.01, 2.25, 22.7], [1.36, 0.01, 22.87], [4.05, -0.0, 2.21], [2.7, 2.24, 2.37], [2.69, 4.7, 3.4], [4.04, 6.98, 3.52], [2.68, 0.6, 4.49], [4.04, 2.85, 4.66], [4.02, 5.33, 5.62], [2.68, 7.59, 5.81], [4.02, 1.21, 6.74], [2.66, 3.48, 6.95], [2.67, 5.96, 7.89], [4.02, 8.2, 8.07], [2.66, 1.82, 9.02], [4.0, 4.09, 9.17], [3.98, 6.55, 10.22], [2.67, 8.8, 10.35], [4.01, 2.44, 11.2], [2.68, 4.64, 11.59], [2.69, 0.61, 12.54], [2.66, 7.13, 12.56], [0.96, 4.86, 13.6], [4.04, 2.51, 13.84], [2.74, 8.89, 14.73], [4.06, 6.59, 14.87], [4.08, 4.14, 15.9], [2.74, 1.86, 16.06], [4.09, 8.24, 17.0], [2.74, 6.0, 17.19], [2.74, 3.5, 18.15], [4.08, 1.25, 18.33], [2.73, 7.62, 19.27], [4.09, 5.36, 19.45], [4.08, 2.87, 20.4], [2.72, 0.62, 20.58], [4.07, 7.0, 21.55], [2.72, 4.72, 21.68], [2.71, 2.25, 22.7], [4.06, 0.01, 22.86], [6.75, -0.0, 2.21], [5.4, 2.24, 2.37], [5.39, 4.7, 3.4], [6.75, 6.98, 3.53], [5.39, 0.6, 4.49], [6.74, 2.85, 4.67], [6.73, 5.34, 5.63], [5.38, 7.59, 5.81], [6.73, 1.21, 6.74], [5.38, 3.48, 6.94], [5.37, 5.96, 7.88], [6.72, 8.2, 8.06], [5.36, 1.81, 9.01], [6.68, 4.09, 9.13], [6.68, 6.61, 10.15], [5.36, 8.8, 10.33], [6.7, 2.39, 11.19], [5.28, 4.68, 11.38], [5.39, 0.64, 12.55], [5.4, 7.18, 12.54], [5.38, 4.74, 13.72], [6.83, 2.54, 13.83], [5.44, 8.77, 14.75], [6.84, 6.56, 14.84], [6.82, 4.15, 15.87], [5.45, 1.88, 16.02], [6.79, 8.21, 16.99], [5.44, 5.99, 17.18], [5.44, 3.52, 18.1], [6.8, 1.25, 18.33], [5.43, 7.62, 19.26], [6.78, 5.36, 19.44], [6.78, 2.87, 20.4], [5.43, 0.62, 20.58], [6.77, 7.0, 21.55], [5.42, 4.72, 21.68], [5.42, 2.25, 22.69], [6.77, 0.01, 22.86], [-0.16, 4.68, 11.41]]}, "run_times": ["search for forms and paths on the learned potential PET-MAD, 15 runs (95 to 132 atoms): 2 to 2,377 s each on 8 vCPUs (AMD EPYC, Intel Xeon).", "search for forms and paths on the learned potential PET-MAD, 2 runs (131 to 133 atoms): 1,070 to 4,066 s each on 16 vCPUs (AMD EPYC, Intel Xeon).", "force constants on the learned potential PET-MAD, from which DFT's optimiser starts, 11 runs (131 to 132 atoms): 35 to 186 s each on 8 vCPUs (AMD EPYC, Intel Xeon).", "r²SCAN relaxations of forms, paths and saddles in the DFT code, 15 runs (131 to 132 atoms): 12 to 105 s each on one H100.", "r²SCAN single point, with a search for lower electronic states, in the DFT code, 13 runs (131 to 132 atoms): 45 to 67 s each on one H100.", "PBEsol stresses of the perfect crystal, for its lattice, in the DFT code (2 atoms): 13 s on 16 vCPUs (AMD EPYC).", "PBEsol single point, with a search for lower electronic states, in the DFT code, 5 runs (131 to 132 atoms): 21 to 25 s each on one H100.", "RPBE stresses of the perfect crystal, for its lattice, in the DFT code (2 atoms): 13 s on 16 vCPUs (AMD EPYC).", "RPBE single point, with a search for lower electronic states, in the DFT code, 5 runs (131 to 132 atoms): 22 to 36 s each on one H100.", "r²SCAN single point, with a search for lower electronic states, in the DFT code (132 atoms): 42 s on one H200.", "PBEsol single point, with a search for lower electronic states, in the DFT code (132 atoms): 19 s on one H200.", "RPBE single point, with a search for lower electronic states, in the DFT code (132 atoms): 22 s on one H200.", "r²SCAN relaxations of forms, paths and saddles in the DFT code, 7 runs (95 to 96 atoms): 186 to 672 s each on 8 vCPUs (AMD EPYC 9755).", "r²SCAN single point, with a search for lower electronic states, in the DFT code, 8 runs (95 to 96 atoms): 676 to 1,544 s each on 8 vCPUs (AMD EPYC, AMD EPYC 9755, Intel Xeon).", "PBEsol single point, with a search for lower electronic states, in the DFT code, 5 runs (95 to 96 atoms): 238 to 544 s each on 8 vCPUs (AMD EPYC, AMD EPYC 9755).", "RPBE single point, with a search for lower electronic states, in the DFT code, 5 runs (95 to 96 atoms): 251 to 894 s each on 8 vCPUs (AMD EPYC, AMD EPYC 9755, Intel Xeon)."]}